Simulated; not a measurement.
{"formula": "Hf5CuPb3", "space_group": "P6_3/mcm", "property": "optical response and colour of a metal", "method": {"name": "r²SCAN", "program": "dft", "known_error": "In our tests on 21 metals, its reflectance near 633 nm missed the measured one by 4 percentage points in the median, but by 19 to 28 in copper, TiN and AuAl₂, and in an earlier test by 38 in VN."}, "notes": ["The spectrum is that of independent particles, without local fields or spin–orbit coupling. The free electrons' damping isn't calculated, but taken as 0.1 eV. The transitions between bands are smeared by 0.1 eV, and their lifetimes, which would smooth peaks and dips, are left out.", "A reflectance is a flat surface's at normal incidence, and the colour is that of its mirror reflection in daylight. They and ε are means over polarisations. The film is free-standing and has that mean ε, and the sunlight is AM1.5G. The sphere is far smaller than the wavelength, and a value for a range is a mean over photon energy.", "The lowest plasmon is taken as the first energy at which ε₁ rises through zero with an ε₂ under 2, or under 5 if that zero is sharp. The strongest peak of energy loss can lie far higher. Over 8 eV ε₁ often grazes zero, so the plasmon can be many eV wide, and another zero could have counted. Its energy hasn't been tested against measurement."], "values": {"unscreened_plasma_energy_of_free_electrons_eV": 2.92, "least_unscreened_plasma_energy_over_polarisations_eV": 1.87, "polarisation_of_plasmon_and_onset": "along c", "lowest_plasmon_eV": 15.68, "interband_onset_eV": null, "reflectance_percent": {"450 nm": 47, "550 nm": 49, "633 nm": 47, "650 nm": 47}, "permittivity_at_633_nm": {"ε1": 7.6, "ε2": 17}, "interband_ε2": {"0.5 eV": 79, "0.75 eV": 32, "1 eV": 20, "1.25 eV": 22, "1.5 eV": 18, "2 eV": 17, "3 eV": 16, "5 eV": 14}, "colour_CIELAB": {"L*": 75, "a*": -2, "b*": 1, "C*": 2}, "sunlight_absorbed_by_an_opaque_piece_percent": 48, "daylight_through_a_10_nm_film_percent": 24, "width_of_hyperbolic_range_eV": 0.0, "absorption_of_a_small_sphere_in_water_um2_per_um3": {"400 to 700 nm": 12, "700 to 1350 nm": 5.9}, "mean_interband_ε2_from_800_to_2500_nm": 29}, "structure": {"cell": {"a": 8.662, "c": 5.854}, "sites": [["Hf", "4d", "1/3", "2/3", 0], ["Hf", "6g", 0.2554, 0, 0.25], ["Cu", "2b", 0, 0, 0], ["Pb", "6g", 0.6114, 0, 0.25]], "relaxed_in": "r²SCAN", "starting_structure": "a calculated one from the Materials Project"}, "ground_state": {"method": "r²SCAN", "program": "dft", "energy_above_hull_meV_per_atom": 0, "magnetic_order": "none"}, "notes_on_the_results": {"notes": ["The free electrons' plasma energy is 2.92 eV (1.9 across c and 4.3 along c). The plasmon is given for light polarised along c, where the crystal conducts best. That polarisation's ε₁ first rises through zero at 1.43 eV, but with an ε₂ of 21 that is too damped to count as a plasmon. The lowest zero that is sharp, or has little loss, is the plasmon at 15.68 eV.", "For light polarised along c, the ε₂ of the transitions between bands is already over 1 at 0.3 eV, the lowest energy that is looked at, so no onset is given. A clear window, in which it stays under 1 just above the plasmon, is looked for only where the plasmon lies under 5 eV.", "At 633 nm, depending on the polarisation, it reflects 45% across c and 51% along c, a contrast of 6 points.", "The absorption of a small sphere of it in water has no strong, clear peak between 0.5 and 5 eV, but rises to 36 μm² per μm³ by 5 eV. The sphere's plasmon needs ε₁ near −3.5 and a small ε₂.", "From 0.72 eV to 1.42 eV, ε₁ is negative for one polarisation and positive for another, and that is the widest of several such stretches. But to count as hyperbolic it has to be larger in size than ε₂ in both, and no such range is 0.05 eV wide. Within that stretch it comes nearest at 1.09 eV, where ε is 8.3 + 22i across c and −7.4 + 18i along c."]}, "run_times": {"this_property": ["r²SCAN single point with independent-particle optics (18 atoms, 200 k-points, 351 bands, k·p interpolation between the k-points): 4.5 min on 4 vCPUs (AMD EPYC)."]}}